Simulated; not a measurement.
{"material": "amorphous LaTaO₄ on monolayer MoSe₂", "family": "amorphous insulators on monolayer channels", "design": {"channel": "MoSe2", "host": "La", "guest": "Ta", "share": 0.5, "nitrogen": 0}, "what": "one periodic stack of amorphous LaTaO₄ and monolayer MoSe₂, with two interfaces", "formula": "La19Mo12Ta19H8O80Se24", "method": "A stack is periodic, with one perfect trigonal prismatic sheet of 12 formula units between the two faces of a film of the insulator. The film was melted and quenched alone by the learned potential PET-MAD, with every mass set to 25 u, and four hydrogens on each face, which extra anions balance (two H₂O in an oxide). Restraints kept it within 21 Å, the anions apart, and each hydrogen on an anion near its face. That potential, with D3's dispersion, laid the sheet on the film and set the stack's height. Then r²SCAN+rVV10 relaxed its atoms for up to about eight steps at Γ, and r²SCAN at one other k-point lined up the sheet and the film's middle by the potentials at their atoms. The insulator's edges are medians over 6 cells of the glass alone, which PET-MAD quenched and r²SCAN relaxed. They are from PBE0 with 1/ε∞ of exact exchange, in one snapshot of PET-MAD's zero-point and 300 K vibrations. The sheet is cut from the 2H crystal, as r²SCAN+rVV10 relaxes that. Its edges are the free sheet's in HSE06, each moved as spin–orbit coupling moves r²SCAN's. The code is our DFT code, but for the crystal, the spin–orbit shifts and the glass's ε∞, which are VASP's.", "check_against_measurements": {"summary": "This method failed its check, against 20 barriers for holes by photoemission on MoS₂ and WS₂ of one or more layers. A change of insulator was 1.31 eV off (root mean square), where 0.5 was allowed and predicting no change gives 1.28. The values were 1.0 eV off, and the worst, one each of TiO₂ and ZnO, 2.5 eV. Three changes of channel on silica were 0.95 eV off, against 0.57. Six conduction edges by internal photoemission were from 0.4 eV too low to 1.4 eV too high. These figures are from before hydrogen was tethered to the anions in the melt. The channel's gap, which the barrier for electrons subtracts, is unchecked, as are the density, the permittivity and the bonds.", "properties": {}}, "caveats": ["The barriers rest on the dipoles of the film's faces, which the potential and the assumed amount of hydrogen set, and the standard errors leave that out. The potential feels no long-range field, and nothing keeps a film unpolarised. So a stack's barriers are for the film's middle, between faces whose own can differ by 2 eV. An insulator that is grown on a sheet may meet it quite differently, and its screening of the sheet's gap isn't included.", "A stack has a gap if r²SCAN gives it over 0.3 eV at its one k-point. The others are averaged in, and the mean is unsound if they are the majority.", "By our own rule, a cell is partly crystallised if its cations' strongest Bragg peak is over half a perfect crystal's. Glassy ones have 0.15 to 0.4 of it, and some lie between.", "The hybrid's gaps of these glasses can miss those of real films by about 2 eV either way. Silica's is 9.9 eV against a measured 8.9 (Afanas'ev and Stesmans, 2000).", "The quick quench leaves defects in some films, such as molecules of water, or silicon with under four anions."], "this_stack": {"electron_barrier_ev": 2.292, "hole_barrier_ev": 1.703, "r2scan_gap_at_one_k_point_ev": 1.985}, "mean_of_all_stacks": {"electron_barrier_ev": 2.312, "hole_barrier_ev": 1.686, "percent_with_a_gap": 100.0}, "partly_crystallised": false, "strongest_bragg_peak_of_the_cations": 0.19, "closest_pair_across_without_hydrogen": {"atoms": "Se–O", "angstrom": 2.96}, "hydrogens_on_no_anion": 0, "oxygens_with_two_or_more_hydrogens": 0, "quench_ps": 15.0, "structure_from_learned_potential": {"lattice_angstrom": [[11.46, 0.0, 0.0], [-5.73, 9.924, 0.0], [0.0, 0.0, 25.018]], "sites_fractional": [["Mo", 0.1639, 0.6639, 0.0594], ["Se", 0.8302, 0.3308, 0.9932], ["Se", 0.831, 0.33, 0.1254], ["Mo", 0.3334, 0.9971, 0.0597], ["Se", 0.9971, 0.6635, 0.9927], ["Se", 0.9974, 0.6633, 0.1263], ["Mo", 0.1635, 0.1648, 0.0595], ["Se", 0.8279, 0.8268, 0.9952], ["Se", 0.8295, 0.8303, 0.1257], ["Mo", 0.3307, 0.4985, 0.0603], ["Se", 0.9973, 0.1634, 0.9927], ["Se", 0.9969, 0.1642, 0.1257], ["Mo", 0.4965, 0.8289, 0.0598], ["Se", 0.1646, 0.4973, 0.9931], ["Se", 0.1622, 0.4966, 0.1255], ["Mo", 0.4977, 0.3307, 0.0599], ["Se", 0.1644, 0.996, 0.9954], ["Se", 0.164, 0.9965, 0.1243], ["Mo", 0.6614, 0.6617, 0.0607], ["Se", 0.331, 0.3331, 0.9947], ["Se", 0.3301, 0.3304, 0.1259], ["Mo", 0.8303, 0.9972, 0.0597], ["Se", 0.4969, 0.6628, 0.9936], ["Se", 0.4962, 0.6638, 0.1269], ["Mo", 0.6643, 0.1648, 0.0595], ["Se", 0.3312, 0.8303, 0.9932], ["Se", 0.3306, 0.8298, 0.1259], ["Mo", 0.8312, 0.4973, 0.0599], ["Se", 0.4975, 0.1644, 0.9933], ["Se", 0.4984, 0.1641, 0.126], ["Mo", 0.9958, 0.8279, 0.0599], ["Se", 0.665, 0.4979, 0.9947], ["Se", 0.6629, 0.4951, 0.1261], ["Mo", 0.9968, 0.3303, 0.0591], ["Se", 0.6629, 0.9968, 0.9939], ["Se", 0.6637, 0.9974, 0.1256], ["O", 0.8504, 0.6152, 0.6818], ["Ta", 0.1548, 0.0156, 0.8605], ["La", 0.5961, 0.3081, 0.4228], ["O", 0.8284, 0.9787, 0.7892], ["O", 0.6353, 0.2295, 0.8274], ["O", 0.587, 0.5374, 0.322], ["O", 0.9532, 0.9254, 0.7072], ["O", 0.4457, 0.167, 0.5816], ["O", 0.5678, 0.1714, 0.7171], ["O", 0.1057, 0.2132, 0.7224], ["Ta", 0.4329, 0.5232, 0.3544], ["O", 0.3231, 0.1856, 0.6745], ["La", 0.7637, 0.7682, 0.6336], ["O", 0.151, 0.1339, 0.5444], ["O", 0.3188, 0.6617, 0.4698], ["Ta", 0.443, 0.7649, 0.8186], ["Ta", 0.4382, 0.6853, 0.5378], ["O", 0.0289, 0.5025, 0.3342], ["O", 0.8752, 0.4143, 0.7518], ["Ta", 0.0135, 0.0611, 0.7634], ["La", 0.8166, 0.9664, 0.8828], ["La", 0.6865, 0.324, 0.567], ["O", 0.2824, 0.0348, 0.3354], ["O", 0.5737, 0.653, 0.4966], ["Ta", 0.252, 0.0083, 0.4089], ["O", 0.4946, 0.6899, 0.3873], ["O", 0.8386, 0.1597, 0.6982], ["Ta", 0.1597, 0.2917, 0.3967], ["O", 0.9917, 0.7273, 0.7746], ["Ta", 0.7787, 0.7171, 0.2867], ["La", 0.0693, 0.442, 0.5408], ["La", 0.0221, 0.5824, 0.8161], ["O", 0.7606, 0.4222, 0.3473], ["O", 0.7348, 0.5463, 0.4333], ["O", 0.3481, 0.7594, 0.5755], ["O", 0.1874, 0.653, 0.2467], ["Ta", 0.2145, 0.596, 0.3149], ["O", 0.2907, 0.7456, 0.3583], ["O", 0.1496, 0.8586, 0.5231], ["Ta", 0.685, 0.0659, 0.4548], ["O", 0.3403, 0.9453, 0.6562], ["O", 0.5741, 0.4049, 0.5086], ["O", 0.2722, 0.7248, 0.84], ["La", 0.8491, 0.2752, 0.3276], ["O", 0.9271, 0.8497, 0.2488], ["La", 0.0923, 0.7862, 0.689], ["O", 0.7177, 0.7412, 0.8629], ["La", 0.0683, 0.4043, 0.7034], ["La", 0.9536, 0.6316, 0.402], ["O", 0.1614, 0.1259, 0.4121], ["O", 0.3653, 0.5775, 0.2913], ["O", 0.5896, 0.9615, 0.3944], ["O", 0.5502, 0.7236, 0.5989], ["O", 0.993, 0.839, 0.6072], ["O", 0.7567, 0.5615, 0.2497], ["O", 0.2857, 0.3121, 0.3242], ["La", 0.9946, 0.9952, 0.4826], ["La", 0.4503, 0.4283, 0.707], ["O", 0.1255, 0.3149, 0.4675], ["O", 0.7778, 0.524, 0.844], ["La", 0.3861, 0.7264, 0.6697], ["La", 0.0905, 0.1048, 0.6308], ["O", 0.0007, 0.2176, 0.3607], ["Ta", 0.7691, 0.4334, 0.6959], ["O", 0.3156, 0.5017, 0.5504], ["Ta", 0.6115, 0.3747, 0.8259], ["O", 0.4851, 0.8494, 0.7512], ["O", 0.8484, 0.0135, 0.6074], ["La", 0.6729, 0.088, 0.7654], ["Ta", 0.8258, 0.1641, 0.6211], ["Ta", 0.702, 0.6009, 0.4993], ["O", 0.4377, 0.6013, 0.8184], ["O", 0.7115, 0.2835, 0.2579], ["O", 0.8741, 0.7664, 0.4979], ["O", 0.229, 0.4773, 0.3721], ["O", 0.6573, 0.4587, 0.7531], ["O", 0.5874, 0.9081, 0.8538], ["O", 0.5028, 0.2586, 0.3373], ["O", 0.9664, 0.5715, 0.4975], ["O", 0.1636, 0.6431, 0.7163], ["O", 0.1441, 0.0077, 0.7836], ["Ta", 0.6486, 0.3882, 0.2849], ["Ta", 0.9984, 0.7128, 0.5525], ["O", 0.3416, 0.9123, 0.4336], ["O", 0.1109, 0.4134, 0.8094], ["O", 0.1912, 0.0886, 0.2454], ["O", 0.4709, 0.3046, 0.243], ["O", 0.0371, 0.2877, 0.6196], ["O", 0.7751, 0.5895, 0.5686], ["La", 0.7796, 0.7052, 0.775], ["O", 0.6694, 0.7995, 0.281], ["O", 0.306, 0.5065, 0.6857], ["O", 0.6019, 0.3615, 0.6524], ["O", 0.8474, 0.3698, 0.6447], ["O", 0.6268, 0.6682, 0.7053], ["Ta", 0.4493, 0.1338, 0.6576], ["O", 0.3889, 0.4033, 0.4156], ["O", 0.9868, 0.9165, 0.8907], ["O", 0.5994, 0.1442, 0.4951], ["Ta", 0.3379, 0.1995, 0.2928], ["O", 0.3674, 0.1439, 0.4592], ["O", 0.063, 0.6336, 0.5995], ["O", 0.2307, 0.9079, 0.8738], ["O", 0.0794, 0.8686, 0.4197], ["La", 0.3821, 0.9666, 0.5351], ["O", 0.0619, 0.1461, 0.8359], ["O", 0.8589, 0.7324, 0.35], ["O", 0.5303, 0.8786, 0.4902], ["O", 0.8552, 0.2633, 0.5512], ["O", 0.6386, 0.1127, 0.6173], ["O", 0.428, 0.3426, 0.7952], ["O", 0.5206, 0.3749, 0.8925], ["O", 0.2753, 0.1772, 0.892], ["O", 0.7617, 0.2272, 0.4128], ["La", 0.2949, 0.3734, 0.8513], ["La", 0.3349, 0.317, 0.5094], ["Ta", 0.4225, 0.7971, 0.4202], ["O", 0.8245, 0.0409, 0.4742], ["H", 0.5723, 0.7544, 0.2823], ["H", 0.0165, 0.9267, 0.2544], ["H", 0.1154, 0.6492, 0.2257], ["H", 0.1874, 0.0756, 0.2071], ["H", 0.4447, 0.2853, 0.9016], ["H", 0.2582, 0.8416, 0.862], ["H", 0.0454, 0.3204, 0.817], ["H", 0.7326, 0.6821, 0.8858]]}, "structure_after_r2scan": {"lattice_angstrom": [[11.46, 0.0, 0.0], [-5.73, 9.924, 0.0], [0.0, 0.0, 25.018]], "sites_fractional": [["Mo", 0.156, 0.6575, 0.0616], ["Se", 0.8227, 0.3248, 0.9946], ["Se", 0.823, 0.3233, 0.1279], ["Mo", 0.3252, 0.9902, 0.0613], ["Se", 0.9894, 0.6572, 0.9948], ["Se", 0.9894, 0.6565, 0.1287], ["Mo", 0.156, 0.1575, 0.0615], ["Se", 0.82, 0.8201, 0.9967], ["Se", 0.821, 0.8227, 0.1284], ["Mo", 0.3227, 0.4914, 0.0626], ["Se", 0.9897, 0.1565, 0.9945], ["Se", 0.9892, 0.1569, 0.1281], ["Mo", 0.4889, 0.8224, 0.0618], ["Se", 0.1565, 0.4907, 0.9952], ["Se", 0.154, 0.4894, 0.128], ["Mo", 0.4897, 0.3234, 0.0616], ["Se", 0.1566, 0.9892, 0.9965], ["Se", 0.1563, 0.9887, 0.1264], ["Mo", 0.6536, 0.6553, 0.0625], ["Se", 0.3229, 0.3265, 0.9965], ["Se", 0.3231, 0.3236, 0.1284], ["Mo", 0.8227, 0.9901, 0.0618], ["Se", 0.4885, 0.6558, 0.9952], ["Se", 0.4884, 0.6571, 0.1294], ["Mo", 0.6563, 0.158, 0.0612], ["Se", 0.3234, 0.8231, 0.9948], ["Se", 0.3231, 0.8234, 0.1283], ["Mo", 0.8235, 0.4908, 0.0618], ["Se", 0.4895, 0.1575, 0.9945], ["Se", 0.4903, 0.157, 0.1282], ["Mo", 0.988, 0.8216, 0.0619], ["Se", 0.657, 0.4911, 0.9958], ["Se", 0.6553, 0.4886, 0.1284], ["Mo", 0.9885, 0.3228, 0.061], ["Se", 0.6553, 0.9899, 0.9953], ["Se", 0.6561, 0.9909, 0.1279], ["O", 0.8412, 0.6067, 0.6839], ["Ta", 0.1499, 0.0156, 0.8608], ["La", 0.603, 0.3111, 0.4227], ["O", 0.8219, 0.9695, 0.7878], ["O", 0.6198, 0.2202, 0.8265], ["O", 0.6007, 0.5417, 0.3207], ["O", 0.9523, 0.9217, 0.7053], ["O", 0.4402, 0.1728, 0.5792], ["O", 0.5776, 0.1918, 0.7122], ["O", 0.0909, 0.207, 0.721], ["Ta", 0.4512, 0.5357, 0.3552], ["O", 0.3174, 0.1896, 0.6723], ["La", 0.7553, 0.7601, 0.6336], ["O", 0.1509, 0.1341, 0.5444], ["O", 0.3427, 0.6828, 0.4673], ["Ta", 0.4377, 0.7628, 0.8171], ["Ta", 0.4421, 0.6911, 0.5376], ["O", 0.0512, 0.5298, 0.3435], ["O", 0.8635, 0.4031, 0.7506], ["Ta", 0.0072, 0.0545, 0.7625], ["La", 0.8129, 0.9595, 0.8816], ["La", 0.687, 0.3297, 0.5657], ["O", 0.2941, 0.0428, 0.3305], ["O", 0.5942, 0.6778, 0.5006], ["Ta", 0.2668, 0.017, 0.4043], ["O", 0.5191, 0.7037, 0.3879], ["O", 0.8234, 0.1525, 0.6961], ["Ta", 0.1775, 0.2992, 0.3947], ["O", 0.9854, 0.7304, 0.7764], ["Ta", 0.7854, 0.7195, 0.2849], ["La", 0.0599, 0.4222, 0.5359], ["La", 0.0258, 0.5822, 0.8118], ["O", 0.7729, 0.4331, 0.349], ["O", 0.7296, 0.5478, 0.4312], ["O", 0.3535, 0.7688, 0.5738], ["O", 0.1891, 0.6404, 0.2473], ["Ta", 0.2331, 0.6093, 0.3181], ["O", 0.3271, 0.7685, 0.3545], ["O", 0.1531, 0.8512, 0.5221], ["Ta", 0.7083, 0.084, 0.4628], ["O", 0.3376, 0.9517, 0.6576], ["O", 0.5779, 0.4134, 0.5081], ["O", 0.2698, 0.7223, 0.8429], ["La", 0.8712, 0.2965, 0.3327], ["O", 0.9343, 0.8583, 0.2468], ["La", 0.0836, 0.786, 0.6906], ["O", 0.7112, 0.7334, 0.8658], ["La", 0.0559, 0.3996, 0.7008], ["La", 0.9531, 0.6402, 0.4058], ["O", 0.1701, 0.1292, 0.4084], ["O", 0.3838, 0.5895, 0.2928], ["O", 0.6208, 0.9824, 0.3997], ["O", 0.5405, 0.7185, 0.6028], ["O", 0.9902, 0.8382, 0.6047], ["O", 0.776, 0.5675, 0.2495], ["O", 0.3044, 0.3237, 0.3228], ["La", 0.0076, 0.9917, 0.4797], ["La", 0.4422, 0.4312, 0.7065], ["O", 0.1327, 0.3173, 0.4647], ["O", 0.7655, 0.5169, 0.8435], ["La", 0.3752, 0.7269, 0.6676], ["La", 0.0803, 0.0996, 0.63], ["O", 0.0248, 0.2331, 0.3544], ["Ta", 0.7541, 0.4213, 0.6959], ["O", 0.3171, 0.5063, 0.5461], ["Ta", 0.5997, 0.368, 0.8257], ["O", 0.4756, 0.8511, 0.7502], ["O", 0.8338, 0.0033, 0.608], ["La", 0.6634, 0.0874, 0.7635], ["Ta", 0.8118, 0.1539, 0.6193], ["Ta", 0.7073, 0.6071, 0.4985], ["O", 0.4327, 0.5991, 0.8137], ["O", 0.7357, 0.2943, 0.2602], ["O", 0.8895, 0.7579, 0.4904], ["O", 0.2478, 0.4891, 0.3724], ["O", 0.645, 0.4511, 0.753], ["O", 0.5838, 0.9015, 0.8529], ["O", 0.5165, 0.2627, 0.3356], ["O", 0.9627, 0.5568, 0.5022], ["O", 0.1475, 0.6375, 0.7232], ["O", 0.1431, 0.0098, 0.7834], ["Ta", 0.6647, 0.3947, 0.2849], ["Ta", 0.0037, 0.7102, 0.5543], ["O", 0.3642, 0.9296, 0.4296], ["O", 0.1035, 0.4044, 0.8073], ["O", 0.2059, 0.1146, 0.2421], ["O", 0.4925, 0.3148, 0.2412], ["O", 0.0216, 0.2788, 0.6168], ["O", 0.781, 0.5964, 0.5674], ["La", 0.7699, 0.6955, 0.7758], ["O", 0.6642, 0.784, 0.2699], ["O", 0.2937, 0.5062, 0.6827], ["O", 0.5937, 0.3689, 0.6484], ["O", 0.8366, 0.3644, 0.6421], ["O", 0.6203, 0.6636, 0.7058], ["Ta", 0.4457, 0.1404, 0.6548], ["O", 0.3995, 0.4098, 0.4153], ["O", 0.9838, 0.9105, 0.8922], ["O", 0.6019, 0.1574, 0.494], ["Ta", 0.3535, 0.2112, 0.2899], ["O", 0.3702, 0.1491, 0.4579], ["O", 0.0711, 0.6399, 0.6043], ["O", 0.2381, 0.9185, 0.8728], ["O", 0.0978, 0.8745, 0.4162], ["La", 0.3902, 0.9741, 0.5321], ["O", 0.0511, 0.1375, 0.836], ["O", 0.8625, 0.7441, 0.3495], ["O", 0.5484, 0.8976, 0.4931], ["O", 0.8392, 0.2424, 0.5455], ["O", 0.6258, 0.1082, 0.6145], ["O", 0.4167, 0.3363, 0.7949], ["O", 0.5114, 0.3735, 0.8929], ["O", 0.2641, 0.1768, 0.8943], ["O", 0.7837, 0.2437, 0.4187], ["La", 0.2879, 0.3726, 0.85], ["La", 0.3398, 0.3159, 0.511], ["Ta", 0.4515, 0.8192, 0.4188], ["O", 0.8445, 0.0471, 0.4765], ["H", 0.5664, 0.7334, 0.2721], ["H", 0.018, 0.9331, 0.2594], ["H", 0.1062, 0.6326, 0.2347], ["H", 0.1857, 0.0656, 0.2087], ["H", 0.4349, 0.2841, 0.902], ["H", 0.2577, 0.8452, 0.8637], ["H", 0.0379, 0.3111, 0.815], ["H", 0.7366, 0.6761, 0.8851]]}, "definitions": "The barrier for holes is the channel's valence edge less the insulator's, and that for electrons is the insulator's conduction edge less the channel's. By our own rule, the glass's valence edge passes over one filled level for every 20 anions, which in oxides usually puts it 0.2 to 0.7 eV under the highest, and with nitrogen can put it further. Its conduction edge passes over up to as many empty levels that are spread over fewer than ten atoms.", "run_times": ["r²SCAN and HSE06 on the channel in our DFT code, 2 runs (3 to 12 atoms): 10 to 58 s each on 16 vCPUs (AMD EPYC).", "melt, quench and vibrations of the glass with PET-MAD, 6 runs (96 atoms): 707 to 2,110 s each on 4 vCPUs (AMD EPYC, Intel Xeon).", "r²SCAN relaxation of the glass in our DFT code, 6 runs (96 atoms): 249 to 568 s each on 16 vCPUs (AMD EPYC).", "levels of the glass in our DFT code, once with HSE06 and twice with dielectric-dependent PBE0, 6 runs (96 atoms): 239 to 573 s each on 16 vCPUs (AMD EPYC, Intel Xeon).", "melt and quench of the film with PET-MAD, 16 runs (126 atoms): 955 to 2,095 s each on 4 vCPUs (AMD EPYC, Intel Xeon).", "relaxation of the sheet on the film with PET-MAD and D3, 16 runs (162 atoms): 455 to 770 s each on 4 vCPUs (AMD EPYC).", "r²SCAN+rVV10 relaxation of the stack in our DFT code, 15 runs (162 atoms): 79 to 463 s each on 16 vCPUs (AMD EPYC, Intel Xeon).", "r²SCAN+rVV10 relaxation of the stack in our DFT code, with no result as it stopped with an error, 2 runs: 568 to 605 s each on 16 vCPUs (AMD EPYC)."]}